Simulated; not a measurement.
{"formula": "SrAu2In2", "space_group": "Pnma", "property": "electric field gradients and quadrupole couplings", "method": {"name": "r²SCAN", "program": "dft", "known_error": "These runs use's own PAW data, which differ from the ground state's."}, "notes": ["The gradients are for atoms at rest. Vzz is the tensor's principal value of largest size. A coupling is the size of eQVzz/h, for the isotope's tabulated quadrupole moment Q (Stone, IAEA, INDC(NDS)-0833, 2021). A site's number counts its element's sites in the structure's order.", "Spin–orbit coupling is left out, which can move the gradients at and beside Au and In. In our tests it moved some heavy elements' by next to nothing, and Bi's in Bi₂Se₃ by over half.", "At Sr, In1 and In2, a coarser mesh of k-points may change the gradient by up to a quarter, or by 0.04 × 10²¹ V/m² where it is small."], "caution": "Some of these results are doubtful; see the notes after them.", "structure": {"cell": {"a": 8.627, "b": 4.651, "c": 12.363}, "sites": [["Sr", "4c", 0.2123, 0.25, 0.1674], ["Au", "4c", 0.4063, 0.25, 0.4831], ["Au", "4c", 0.4858, 0.25, 0.8312], ["In", "4c", 0.0958, 0.25, 0.4477], ["In", "4c", 0.1496, 0.25, 0.86]], "relaxed_in": "r²SCAN", "starting_structure": "a measured one from the Crystallography Open Database"}, "values": {"sites": {"Sr": {"Vzz_1e21_V_per_m2": 2.07, "asymmetry": 0.15, "isotope": "87Sr", "quadrupole_coupling_size_MHz": 15.3, "highest_NQR_line_MHz": 2.55}, "Au1": {"Vzz_1e21_V_per_m2": 32.6, "asymmetry": 0.2, "Vzz_axis": "at 77° to its shortest bond (to In)", "isotope": "197Au", "quadrupole_coupling_size_MHz": 431, "highest_NQR_line_MHz": 217}, "Au2": {"Vzz_1e21_V_per_m2": 7.3, "asymmetry": 0.94, "Vzz_axis": "at 90° to its shortest bond (to In)", "isotope": "197Au", "quadrupole_coupling_size_MHz": 96.6, "highest_NQR_line_MHz": 55.0}, "In1": {"Vzz_1e21_V_per_m2": -6.69, "asymmetry": 0.19, "isotope": "115In", "quadrupole_coupling_size_MHz": 125, "highest_NQR_line_MHz": 20.8}, "In2": {"Vzz_1e21_V_per_m2": -6.52, "asymmetry": 0.28, "isotope": "115In", "quadrupole_coupling_size_MHz": 122, "highest_NQR_line_MHz": 20.2}}}, "ground_state": {"method": "r²SCAN", "program": "dft", "energy_above_hull_meV_per_atom": 0, "magnetic_order": "none"}, "notes_on_the_results": {"notes": ["At Au2, a coarser mesh of k-points changes the gradient by 5%.", "By Löwdin's projections in the DFT code, Au1's d orbitals hold 9.65 electrons, and dxy + dx²−y² − (dxz + dyz)/2 − dz² is −0.05, with z along the axis of Vzz; Au2's d orbitals hold 9.65 electrons, and dxy + dx²−y² − (dxz + dyz)/2 − dz² is −0.01, with z along the axis of Vzz. These counts move charge from anions to cations, so they compare only between sites with like neighbours, and to about 0.03 electron. A positive imbalance makes Vzz more positive, but uneven p orbitals, which aren't counted, often outweigh it.", "The gradient at Au1 and Au2 is less sure than the known error says. Those of linear gold(I) were 11 to 38% too small, and those of square-planar gold(III) up to 1.9 mm/s off, most of all where the measured one is near zero.", "Where the asymmetry is near 1, Vzz's sign and axis say little.", "The remaining notes are on the crystal's structure and ground state.", "Learned potentials relaxed some other structures of this formula and put them higher, and DFT didn't calculate them, so one may still be lower."]}, "run_times": {"this_property": ["r²SCAN single point with electric field gradients (20 atoms, 396 k-points): 71 s on 16 vCPUs (Intel Xeon).", "r²SCAN single point with electric field gradients on a coarser k-mesh as a check (20 atoms, 180 k-points): 2.3 min on 4 vCPUs (Intel Xeon).", "r²SCAN single point (20 atoms, 180 k-points): 30 s on 16 vCPUs (AMD EPYC).", "Together these used 36 vCPU-minutes."]}}